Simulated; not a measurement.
{"formula": "CH8BeF4LiNO", "space_group": "P2_1/c", "property": "Bader charges", "method": {"name": "r²SCAN+rVV10, with Bader's analysis of the density", "program": "our DFT code", "known_error": "In our tests on over 100 crystals, our DFT code's and VASP's mean charges of an element differed by 0.01 e in the median, and by about 0.3 e at most, in perchlorates, where our DFT code's match a calculation with all the electrons."}, "notes": ["Sites are numbered by element in the order of the structure's list, and are given only where an element's atoms differ by 0.05 e or more.", "A Bader charge is not an oxidation state: in a salt it's usually smaller, and in an alloy it also counts how the atoms share the space.", "Our own script averages the atoms' charges, and gives any maximum of the density on a bond between two like atoms of a non-metal or metalloid to those atoms.", "The remaining notes are on the crystal's structure and ground state.", "The gap in r²SCAN+rVV10 is typically 20 to 30% too narrow, by our tests."], "structure": {"cell": {"a": 12.166, "b": 4.717, "c": 9.889, "beta": 98.98}, "sites": [["Li", "4e", 0.0058, 0.1737, 0.3502], ["Be", "4e", 0.1295, 0.1724, 0.1172], ["C", "4e", 0.3412, 0.7347, 0.485], ["O", "4e", 0.4573, 0.2286, 0.2824], ["N", "4e", 0.235, 0.7338, 0.3879], ["H", "4e", 0.17, 0.7321, 0.4428], ["H", "4e", 0.2281, 0.5867, 0.8285], ["H", "4e", 0.2284, 0.5582, 0.325], ["H", "4e", 0.3403, 0.5856, 0.0536], ["H", "4e", 0.3476, 0.538, 0.543], ["H", "4e", 0.3771, 0.2399, 0.2544], ["H", "4e", 0.4109, 0.7531, 0.4289], ["H", "4e", 0.4872, 0.086, 0.7599], ["F", "4e", 0.026, 0.2086, 0.6755], ["F", "4e", 0.1199, 0.655, 0.6122], ["F", "4e", 0.1325, 0.2149, 0.4734], ["F", "4e", 0.2353, 0.2517, 0.7209]], "relaxed_in": "r²SCAN+rVV10", "starting_structure": "a measured one from the Crystallography Open Database"}, "values": {"mean_charges_e": {"Li": 0.91, "Be": 1.78, "C": 0.29, "O": -1.28, "N": -1.13, "H": 0.37, "F": -0.89}, "charges_of_unlike_sites_e": {"H1": 0.51, "H2": 0.5, "H3": 0.51, "H4": 0.07, "H5": 0.07, "H6": 0.63, "H7": 0.08, "H8": 0.64}, "mean_basin_volumes_Å3": {"Li": 2.9, "Be": 1.3, "C": 9.8, "O": 20.3, "N": 12.3, "H": 3.9, "F": 15.3}}, "ground_state": {"method": "r²SCAN+rVV10", "program": "our DFT code", "energy_above_hull_meV_per_atom": 34, "magnetic_order": "none"}, "notes_on_the_results": {"notes": ["The remaining notes are on the crystal's structure and ground state.", "Its volume ends 6% smaller than in the measured structure from which it began. The calculation leaves out thermal and zero-point expansion."]}, "run_times": {"this_property": ["Our DFT code, r²SCAN+rVV10 single point with Bader charges (68 atoms, 72 k-points): 32 s on 16 vCPUs (AMD EPYC)."]}}